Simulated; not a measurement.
{"formula": "La6InSb", "space_group": "P4/mmm", "property": "Bader charges", "method": {"name": "r²SCAN, with Bader's analysis of the density", "program": "our DFT code", "known_error": "In our tests on over 100 crystals, our DFT code's and VASP's mean charges of an element differed by 0.01 e in the median, and by about 0.3 e at most, in perchlorates, where our DFT code's match a calculation with all the electrons."}, "notes": ["Sites are numbered by element in the order of the structure's list, and are given only where an element's atoms differ by 0.05 e or more.", "A Bader charge is not an oxidation state: in a salt it's usually smaller, and in an alloy it also counts how the atoms share the space.", "Our own script averages the atoms' charges, and gives any maximum of the density on a bond between two like atoms of a non-metal or metalloid to those atoms.", "Electrons between the atoms, as in an electride, count as an atom's unless the density has a maximum there.", "The values leave out spin–orbit coupling.", "The remaining notes are on the crystal's structure and ground state.", "r²SCAN can give a metal moments that are too large, or that the real one lacks, and can choose the wrong order."], "structure": {"cell": {"a": 5.05, "c": 10.073}, "sites": [["La", "1a", 0, 0, 0], ["La", "1b", 0, 0, 0.5], ["La", "4i", 0, 0.5, 0.2531], ["In", "1c", 0.5, 0.5, 0], ["Sb", "1d", 0.5, 0.5, 0.5]], "relaxed_in": "r²SCAN", "starting_structure": "a calculated one from the Alexandria database"}, "values": {"mean_charges_e": {"La": 0.59, "In": -1.77, "Sb": -1.77}, "charges_of_unlike_sites_e": {"La1": 0.62, "La2": 0.55, "La3": 0.6}, "mean_basin_volumes_Å3": {"La": 29.2, "In": 40.9, "Sb": 41.0}}, "ground_state": {"method": "r²SCAN", "program": "our DFT code", "energy_above_hull_meV_per_atom": 51, "magnetic_order": "ferromagnetic"}, "run_times": {"this_property": ["Our DFT code, r²SCAN single point with Bader charges (8 atoms, 392 k-points, spin-polarised): 93 s on 4 vCPUs (AMD EPYC)."]}}